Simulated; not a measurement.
{"material": "amorphous SiO₂/largely crystalline HfO₂ with an oxide layer of 75% Na and 25% Dy", "family": "dipole layers between amorphous silica and largely crystalline hafnia", "design": {"dopant": "Na", "codopant": "Dy", "share": 25}, "added_cations_1e14_per_cm2": {"Dy": 1.81, "Na": 5.44}, "method": "Learned potentials made this structure. NEP89 quenched the two films, and PET-MAD relaxed them, and then, with every mass set to 25 u, melted the middle of the stack at 5000 K, held it at 3200 K for 4.5 ps, cooled it to 1400 K in 9 ps and then to 100 K, and relaxed it. r²SCAN in our DFT code at 500 eV (PAW, Γ point, dipole correction) then relaxed it for up to 12 steps, towards 0.12 eV/Å. Atoms tagged 0 stayed where the potentials put them, and those tagged 2 moved as one body. The undoped stacks' and crystalline oxides' values were calculated beforehand in our DFT code, with the same PAW files. A threshold shift is the vacuum step of a blank, which is the same stack with a layer of HfO₂, less this stack's. The learned potential is poor for open 4f shells, so it melted Y in place of Dy, and only the DFT relaxation tells the two apart. There Dy is trivalent, with its 4f electrons held in the core, so their levels are left out of the gap.", "check_against_measurements": "This method missed its check: for six elements, differences between mean shifts were 0.32 V off, where 0.25 was allowed and predicting no change gives 0.44. That supports a large change's direction, and not its size. The other quantities are unchecked. Measured with Dy alone, in other stacks: about −0.25 V from a 1 nm cap, of which an unknown share reached the interface (Van Elshocht et al., Journal of Vacuum Science and Technology B 27, 209, 2009). No measured shift was compared for Na.", "limits": "There is no silicon channel, gate metal or fixed charge, and the layer was put at the interface by hand. The potentials have no explicit long-range electrostatics. PET-MAD's energies favour large dipoles more than r²SCAN's do, so it probably exaggerates differences between layers. The slab's free faces can set its gap. The melt's height is fixed by an assumed volume for each oxide, which the added thickness mostly repeats.", "note": "This is one small glass. Its step scatters from glass to glass by 0.6 to 1.2 V, depending on the layer, so only the mean of many is a prediction. A state's shares are as our DFT code divides it among the atoms, and another division would give other shares.", "caution": "Some of these results are doubtful; see the notes after them.", "zero_of_the_shifts": "The blank only adds HfO₂ to HfO₂, which should shift nothing, yet its vacuum step lies 0.26 ± 0.05 V from that of the stack with no layer, for an unknown cause. So the zero of these shifts is unsure by about that much, and those from the blank were mostly more negative than the measured ones.", "threshold_shift_of_all_cells_V": {"mean": -1.34, "standard_error": 0.082, "cells": 127, "mean_from_the_stack_with_no_layer": -1.087}, "r2SCAN": {"vacuum_step_hafnia_less_silica_eV": 0.963, "slab_gap_eV": 2.841, "highest_filled_state_shares": {"Si": 0.0, "O": 0.94, "Hf": 0.06, "Na": 0.0, "Dy": 0.0}, "lowest_empty_state_shares": {"Si": 0.26, "O": 0.63, "Hf": 0.01, "Na": 0.1, "Dy": 0.0}, "threshold_shift_V": -2.124, "largest_force_left_eV_per_angstrom": 0.084, "dopants": {"Dy": {"effective_coordination_number": 5.61, "oxygen_bond_angstrom": 2.251, "share_of_its_oxygens_on_Si": 0.25, "share_of_its_oxygens_on_Hf": 0.75}, "Na": {"effective_coordination_number": 3.91, "oxygen_bond_angstrom": 2.354, "share_of_its_oxygens_on_Si": 0.82, "share_of_its_oxygens_on_Hf": 0.23}}, "Si_O_Si_bridges": 43, "oxygens_on_one_Si": 11, "O_O_bonds": 0}, "structure_from_the_learned_potentials": {"cell_angstrom": [10.5, 10.5, 29.0], "elements": "Si Si O O Si O Si O Si Si O O O O O O Si O O Si O O Si O O O O O Si O O O O Si O O Si Si O O Si O Si Si O O Si Si O O O O O O Si O O O O O O O Si O O Si O Si Si O O Si O O O O O O Hf O Hf O O O Hf O O O O O O O Hf O O Hf O O O Hf O Hf Hf Hf Hf O Hf O Hf Hf O Hf O O O O O Hf O O Hf Hf O O Hf Hf O O O O O O O O O Hf Hf O O O Hf O Hf Hf Na Na O O O Na Na O O O Na Dy Na Dy", "tags": "01010000111000011101111001001111111001100001110001010110001110011110111022211112211121111122122211112122122121122121211221212111121112221121111211111111111111", "positions_angstrom": [[4.026, 0.804, 6.366], [7.843, 5.323, 12.934], [7.85, 9.579, 5.52], [6.36, 7.75, 9.989], [6.425, 9.243, 6.278], [7.815, 1.216, 8.734], [9.622, 6.257, 6.196], [5.628, 2.714, 9.014], [3.838, 6.934, 12.368], [1.579, 1.7, 11.38], [0.856, 5.925, 12.091], [0.784, 2.546, 5.675], [5.471, 4.987, 5.727], [0.204, 5.222, 5.495], [9.85, 6.064, 7.814], [4.226, 7.002, 8.579], [6.681, 1.776, 9.938], [7.714, 9.96, 14.873], [6.724, 6.075, 7.788], [5.746, 6.562, 9.003], [10.206, 4.681, 10.017], [3.178, 4.72, 9.998], [0.106, 4.575, 11.66], [9.876, 7.841, 5.848], [8.093, 5.905, 5.686], [2.56, 7.553, 13.178], [2.8, 4.302, 5.615], [1.184, 4.244, 7.688], [6.718, 7.652, 11.615], [6.082, 0.423, 10.548], [1.537, 6.451, 9.041], [2.212, 1.766, 9.813], [6.616, 4.288, 13.094], [4.638, 3.939, 9.574], [5.67, 5.239, 9.9], [3.598, 0.368, 7.9], [8.024, 10.09, 8.644], [3.056, 6.263, 9.543], [5.256, 7.777, 12.406], [4.524, 2.376, 6.21], [1.084, 0.961, 5.979], [5.212, 10.276, 5.894], [9.383, 9.387, 6.09], [0.161, 9.708, 10.45], [9.217, 4.509, 12.518], [2.556, 1.216, 12.499], [1.238, 4.073, 6.076], [2.177, 0.593, 8.688], [4.113, 4.438, 7.867], [4.614, 3.052, 13.908], [6.049, 7.687, 5.879], [3.313, 7.164, 10.86], [2.629, 0.649, 5.498], [9.053, 9.664, 9.99], [5.013, 3.964, 12.666], [6.734, 9.429, 7.88], [9.28, 9.691, 7.695], [1.032, 0.646, 7.566], [7.681, 2.658, 10.831], [0.838, 3.147, 11.637], [0.552, 8.448, 11.379], [10.432, 10.447, 5.397], [4.257, 4.004, 6.31], [0.254, 0.69, 11.19], [7.503, 6.218, 11.613], [1.003, 7.489, 12.617], [1.538, 9.783, 9.484], [0.467, 5.274, 8.708], [3.122, 9.836, 16.767], [7.64, 8.654, 12.446], [4.253, 5.449, 12.864], [6.55, 6.152, 6.193], [5.414, 9.807, 22.791], [7.88, 8.387, 21.448], [2.864, 9.93, 22.904], [1.393, 2.068, 16.642], [6.555, 5.199, 17.034], [0.112, 1.324, 20.834], [2.893, 3.27, 17.63], [10.387, 9.958, 22.947], [9.716, 1.384, 22.594], [10.478, 7.909, 13.774], [0.198, 8.174, 21.002], [1.077, 7.465, 16.707], [9.483, 4.721, 22.461], [0.929, 9.907, 19.321], [6.494, 8.319, 17.245], [3.882, 4.947, 17.113], [9.192, 5.134, 17.274], [4.097, 3.174, 19.196], [2.976, 6.588, 22.832], [7.904, 4.536, 21.278], [5.382, 1.558, 18.593], [0.48, 3.047, 22.741], [8.349, 6.413, 22.922], [6.636, 9.992, 21.221], [4.172, 6.704, 18.882], [3.607, 10.351, 15.345], [1.431, 2.965, 19.135], [2.579, 6.509, 17.541], [5.444, 1.331, 20.985], [5.036, 8.526, 18.624], [4.119, 8.27, 22.343], [1.809, 3.043, 21.215], [7.603, 10.022, 16.856], [2.632, 8.297, 20.928], [1.52, 9.993, 21.298], [9.698, 2.795, 18.035], [4.171, 1.084, 22.595], [0.471, 1.149, 18.335], [6.803, 6.467, 19.306], [9.541, 8.062, 22.499], [0.289, 6.473, 22.803], [5.341, 5.012, 20.832], [2.709, 4.835, 20.988], [4.221, 2.121, 16.83], [5.697, 1.774, 23.603], [5.365, 4.92, 18.775], [9.425, 10.453, 17.631], [8.566, 2.993, 23.303], [6.845, 6.362, 21.405], [0.036, 4.675, 18.715], [7.955, 0.903, 21.873], [6.747, 1.282, 17.006], [4.238, 4.971, 22.497], [7.899, 6.71, 17.591], [6.48, 10.207, 19.126], [4.036, 10.321, 18.138], [0.093, 4.732, 20.761], [3.395, 3.048, 22.666], [3.58, 8.253, 17.009], [6.571, 3.19, 18.838], [1.386, 6.281, 19.128], [5.468, 6.8, 22.779], [2.649, 1.179, 21.074], [1.602, 6.497, 21.234], [0.241, 3.504, 15.752], [5.285, 8.425, 20.65], [5.927, 4.326, 23.283], [8.962, 2.987, 15.145], [0.042, 8.614, 17.857], [9.337, 7.352, 18.8], [8.617, 8.241, 14.284], [6.756, 2.84, 22.363], [5.935, 10.32, 12.855], [4.754, 9.479, 9.529], [8.892, 8.156, 16.339], [1.479, 3.42, 14.346], [7.949, 6.318, 14.196], [9.61, 2.151, 9.761], [8.31, 2.329, 13.049], [1.338, 4.71, 17.093], [1.544, 10.116, 17.03], [4.765, 3.336, 11.223], [7.84, 4.659, 9.803], [3.004, 1.8, 14.578], [5.173, 4.998, 15.265], [7.776, 3.291, 16.98]]}, "structure_after_r2SCAN": {"cell_angstrom": [10.5, 10.5, 29.0], "elements": "Si Si O O Si O Si O Si Si O O O O O O Si O O Si O O Si O O O O O Si O O O O Si O O Si Si O O Si O Si Si O O Si Si O O O O O O Si O O O O O O O Si O O Si O Si Si O O Si O O O O O O Hf O Hf O O O Hf O O O O O O O Hf O O Hf O O O Hf O Hf Hf Hf Hf O Hf O Hf Hf O Hf O O O O O Hf O O Hf Hf O O Hf Hf O O O O O O O O O Hf Hf O O O Hf O Hf Hf Na Na O O O Na Na O O O Na Dy Na Dy", "tags": "01010000111000011101111001001111111001100001110001010110001110011110111022211112211121111122122211112122122121122121211221212111121112221121111211111111111111", "positions_angstrom": [[4.026, 0.804, 6.366], [7.731, 5.221, 12.918], [7.85, 9.579, 5.52], [6.346, 7.736, 9.99], [6.425, 9.243, 6.278], [7.815, 1.216, 8.734], [9.622, 6.257, 6.196], [5.628, 2.714, 9.014], [3.795, 6.933, 12.333], [1.52, 1.712, 11.316], [0.795, 5.928, 12.078], [0.784, 2.546, 5.675], [5.471, 4.987, 5.727], [0.204, 5.222, 5.495], [9.85, 6.064, 7.814], [4.22, 6.997, 8.543], [6.698, 1.799, 9.922], [7.526, 9.759, 14.862], [6.724, 6.075, 7.788], [5.729, 6.56, 9.0], [10.181, 4.712, 10.009], [3.153, 4.734, 9.967], [0.046, 4.573, 11.671], [9.876, 7.841, 5.848], [8.093, 5.905, 5.686], [2.512, 7.528, 13.146], [2.8, 4.302, 5.615], [1.184, 4.244, 7.688], [6.69, 7.602, 11.62], [6.138, 0.454, 10.584], [1.53, 6.466, 9.007], [2.181, 1.798, 9.764], [6.511, 4.174, 13.046], [4.617, 3.934, 9.565], [5.644, 5.232, 9.882], [3.598, 0.368, 7.9], [8.024, 10.09, 8.644], [3.046, 6.277, 9.515], [5.223, 7.76, 12.397], [4.524, 2.376, 6.21], [1.084, 0.961, 5.979], [5.212, 10.276, 5.894], [9.383, 9.387, 6.09], [0.136, 9.708, 10.438], [9.15, 4.475, 12.512], [2.482, 1.172, 12.408], [1.238, 4.073, 6.076], [2.177, 0.593, 8.688], [4.113, 4.438, 7.867], [4.38, 3.035, 13.848], [6.049, 7.687, 5.879], [3.303, 7.196, 10.818], [2.629, 0.649, 5.498], [9.026, 9.623, 9.977], [4.904, 3.906, 12.632], [6.734, 9.429, 7.88], [9.28, 9.691, 7.695], [1.032, 0.646, 7.566], [7.713, 2.736, 10.731], [0.791, 3.156, 11.566], [0.532, 8.468, 11.383], [10.432, 10.447, 5.397], [4.257, 4.004, 6.31], [0.18, 0.723, 11.105], [7.412, 6.139, 11.606], [0.943, 7.486, 12.622], [1.538, 9.792, 9.492], [0.467, 5.274, 8.708], [2.586, 9.631, 16.537], [7.645, 8.572, 12.438], [4.186, 5.43, 12.785], [6.55, 6.152, 6.193], [5.009, 9.58, 22.53], [7.475, 8.16, 21.188], [2.46, 9.703, 22.643], [0.986, 1.853, 16.452], [6.124, 4.912, 16.732], [-0.32, 1.027, 20.571], [2.426, 3.042, 17.492], [9.982, 9.731, 22.686], [9.311, 1.156, 22.334], [10.406, 7.87, 13.77], [-0.308, 7.94, 20.621], [0.614, 7.256, 16.582], [9.078, 4.494, 22.201], [0.744, 9.675, 19.08], [6.076, 8.018, 17.024], [3.444, 4.692, 16.919], [8.785, 4.808, 16.698], [3.684, 2.93, 19.011], [2.571, 6.361, 22.571], [7.499, 4.308, 21.017], [4.94, 1.326, 18.341], [0.074, 2.82, 22.48], [7.944, 6.186, 22.661], [6.231, 9.765, 20.96], [3.771, 6.485, 18.612], [3.076, 10.208, 15.142], [1.013, 2.634, 18.937], [2.184, 6.294, 17.302], [5.039, 1.104, 20.725], [4.579, 8.316, 18.353], [3.714, 8.043, 22.082], [1.404, 2.816, 20.954], [7.236, 9.738, 16.865], [2.227, 8.07, 20.668], [1.116, 9.766, 21.037], [9.268, 2.62, 17.769], [3.766, 0.856, 22.334], [0.036, 0.891, 18.13], [6.428, 6.151, 19.015], [9.136, 7.835, 22.238], [-0.116, 6.246, 22.542], [4.941, 4.78, 20.571], [2.304, 4.608, 20.727], [3.803, 1.934, 16.639], [5.292, 1.547, 23.342], [4.958, 4.658, 18.529], [8.97, 10.061, 17.827], [8.162, 2.766, 23.042], [6.44, 6.135, 21.144], [-0.528, 4.666, 18.44], [7.55, 0.676, 21.612], [6.332, 0.987, 16.782], [3.834, 4.744, 22.236], [7.457, 6.345, 17.258], [6.046, 9.945, 18.845], [3.556, 10.103, 17.893], [-0.295, 4.534, 20.49], [2.99, 2.82, 22.405], [3.119, 8.052, 16.733], [6.151, 2.945, 18.539], [0.984, 6.278, 18.898], [5.062, 6.572, 22.518], [2.244, 0.952, 20.813], [1.197, 6.27, 20.973], [-0.218, 3.303, 15.634], [4.89, 8.182, 20.377], [5.522, 4.099, 23.022], [8.641, 2.56, 14.903], [-0.293, 8.191, 17.989], [9.003, 6.51, 18.567], [8.536, 8.127, 14.328], [6.351, 2.613, 22.103], [5.996, 10.239, 13.044], [4.738, 9.505, 9.682], [8.56, 7.929, 16.383], [1.139, 3.355, 14.292], [7.813, 6.226, 14.177], [9.631, 2.218, 9.635], [8.373, 2.129, 12.777], [0.915, 4.52, 17.012], [0.99, 9.859, 16.784], [4.689, 3.298, 11.174], [7.834, 4.723, 9.757], [2.716, 1.754, 14.515], [4.647, 4.981, 15.119], [7.329, 2.972, 16.641]]}, "notes_on_the_results": {"known_limit": "Where our DFT code holds a lanthanide's 4f shell in the core, it uses pslibrary's PAW files with an added f projector. That projector was set by agreement with VASP, so a repeat in VASP isn't wholly independent. "}, "run_times": ["melt and quench of 2 cells with the learned potential PET-MAD, 64 runs (158 atoms): 2,603 to 5,170 s each on 4 vCPUs (AMD EPYC, Intel Xeon).", "r²SCAN relaxation in our DFT code, 127 runs (158 atoms): 119 to 779 s each on 16 vCPUs (AMD EPYC, Intel Xeon).", "HSE06 single point in our DFT code, 4 runs (158 atoms): 431 to 1,361 s each on 16 vCPUs (AMD EPYC, Intel Xeon)."]}